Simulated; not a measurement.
{"formula": "CsK2YbCr2O8", "space_group": "Cm", "property": "Bader charges", "method": {"name": "r²SCAN+U (U = 1 eV on Cr), with Bader's analysis of the density", "program": "our DFT code", "known_error": "In our tests on over 100 crystals, our DFT code's and VASP's mean charges of an element differed by 0.01 e in the median, and by about 0.3 e at most, in perchlorates, where our DFT code's match a calculation with all the electrons."}, "notes": ["Sites are numbered by element in the order of the structure's list, and are given only where an element's atoms differ by 0.05 e or more.", "A Bader charge is not an oxidation state: in a salt it's usually smaller, and in an alloy it also counts how the atoms share the space.", "Our own script averages the atoms' charges, and gives any maximum of the density on a bond between two like atoms of a non-metal or metalloid to those atoms.", "Electrons between the atoms, as in an electride, count as an atom's unless the density has a maximum there.", "The values leave out spin–orbit coupling.", "The remaining notes are on the crystal's structure and ground state.", "r²SCAN binds trivalent Yb too weakly, by about 0.6 eV for each Yb atom beyond its usual error, and divalent YbCl₂ by 0.4, in our tests against measurement. It also puts Yb's filled 4f levels too high, which narrows the gap of a compound of divalent Yb or closes it.", "r²SCAN+U can choose the wrong magnetic order, or give one to a crystal that really has none.", "With a U, an order of the d orbitals can distort a crystal far more than it really does."], "caution": "The crystal's structure or ground state is in some doubt; see the notes after the results.", "values": {"mean_charges_e": {"Cs": 0.88, "K": 0.86, "Yb": 2.08, "Cr": 2.09, "O": -1.11}, "charges_of_unlike_sites_e": {"O1": -1.16, "O2": -0.97, "O3": -0.97, "O4": -1.15, "O5": -1.16, "O6": -1.15}, "mean_basin_volumes_Å3": {"Cs": 33.1, "K": 19.1, "Yb": 12.6, "Cr": 7.6, "O": 16.8}}, "structure": {"cell": {"a": 10.212, "b": 5.9, "c": 7.743, "beta": 90.01}, "sites": [["Cs", "2a", 0, 0, 0], ["K", "2a", 0.3294, 0, 0.3093], ["K", "2a", 0.6627, 0, 0.6904], ["Yb", "2a", 0.9962, 0, 0.4998], ["Cr", "2a", 0.3293, 0, 0.7479], ["Cr", "2a", 0.6623, 0, 0.2518], ["O", "2a", 0.173, 0, 0.6652], ["O", "2a", 0.3185, 0, 0.9585], ["O", "2a", 0.6515, 0, 0.0412], ["O", "2a", 0.8174, 0, 0.3325], ["O", "4b", 0.0846, 0.2652, 0.3329], ["O", "4b", 0.4077, 0.2329, 0.6677]], "relaxed_in": "r²SCAN+U (U = 1 eV on Cr)", "starting_structure": "a calculated one from the Open Quantum Materials Database"}, "ground_state": {"method": "r²SCAN+U", "program": "our DFT code", "energy_above_hull_meV_per_atom": 54, "magnetic_order": "ferrimagnetic", "kind_of_order_is_decided_in_this_method": false}, "notes_on_the_results": {"notes": ["The remaining notes are on the crystal's structure and ground state.", "The crystal's relaxation began in space group P-3m1 with 14 atoms in the primitive cell, and didn't keep that symmetry.", "The magnetic order is undecided, since the lowest states are too close to rank with confidence.", "The crystal comes out as a metal with its U, which suits insulators: a U favours moments, and an order of charges or orbitals that would open a gap can be missed."]}, "run_times": {"this_property": ["Our DFT code, r²SCAN+U single point with Bader charges (14 atoms, 480 k-points, spin-polarised): 6.5 min on 16 vCPUs (Intel Xeon)."]}}